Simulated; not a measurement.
{"formula": "Y4IrCu3", "space_group": "Pmm2", "property": "optical response and colour of a metal", "method": {"name": "r²SCAN", "program": "dft", "known_error": "In our tests on 21 metals, its reflectance near 633 nm missed the measured one by 4 percentage points in the median, but by 19 to 28 in copper, TiN and AuAl₂, and in an earlier test by 38 in VN."}, "notes": ["The spectrum is that of independent particles, without local fields or spin–orbit coupling. The free electrons' damping isn't calculated, but taken as 0.1 eV. The transitions between bands are smeared by 0.1 eV, and their lifetimes, which would smooth peaks and dips, are left out.", "A reflectance is a flat surface's at normal incidence, and the colour is that of its mirror reflection in daylight. They and ε are means over polarisations. The film is free-standing and has that mean ε, and the sunlight is AM1.5G. The sphere is far smaller than the wavelength, and a value for a range is a mean over photon energy.", "r²SCAN puts the filled d bands of Cu too high, so any transitions from them begin too low, in a true metal by some tenths of an eV.", "The lowest plasmon is taken as the first energy at which ε₁ rises through zero with an ε₂ under 2, or under 5 if that zero is sharp. The strongest peak of energy loss can lie far higher. Over 8 eV ε₁ often grazes zero, so the plasmon can be many eV wide, and another zero could have counted. Its energy hasn't been tested against measurement."], "structure": {"cell": {"a": 3.812, "b": 4.383, "c": 10.308}, "sites": [["Y", "1a", 0, 0, 0], ["Y", "1b", 0, 0.5, 0.2848], ["Y", "1c", 0.5, 0, 0.5117], ["Y", "1d", 0.5, 0.5, 0.7838], ["Ir", "1a", 0, 0, 0.7223], ["Cu", "1b", 0, 0.5, 0.571], ["Cu", "1c", 0.5, 0, 0.2135], ["Cu", "1d", 0.5, 0.5, 0.0778]], "relaxed_in": "r²SCAN", "starting_structure": "a calculated one from the Alexandria database"}, "values": {"unscreened_plasma_energy_of_free_electrons_eV": 3.47, "least_unscreened_plasma_energy_over_polarisations_eV": 2.15, "polarisation_of_plasmon_and_onset": "along b", "lowest_plasmon_eV": 12.5, "interband_onset_eV": null, "reflectance_percent": {"450 nm": 48, "550 nm": 53, "633 nm": 57, "650 nm": 58}, "permittivity_at_633_nm": {"ε1": -5.6, "ε2": 14}, "interband_ε2": {"0.5 eV": 71, "0.75 eV": 52, "1 eV": 37, "1.25 eV": 29, "1.5 eV": 23, "2 eV": 14, "3 eV": 9.2, "5 eV": 5.5}, "plasmonic_quality_−ε1/ε2_at_633_nm": 0.39, "colour_CIELAB": {"L*": 78, "a*": 0, "b*": 6, "C*": 6}, "sunlight_absorbed_by_an_opaque_piece_percent": 39, "daylight_through_a_10_nm_film_percent": 32, "width_of_hyperbolic_range_eV": 0.0, "absorption_of_a_small_sphere_in_water_um2_per_um3": {"400 to 700 nm": 23, "700 to 1350 nm": 5.8}, "mean_interband_ε2_from_800_to_2500_nm": 40}, "ground_state": {"method": "r²SCAN", "program": "dft", "energy_above_hull_meV_per_atom": 9, "magnetic_order": "none"}, "notes_on_the_results": {"notes": ["The free electrons' plasma energy is 3.47 eV (3.8 along a, 4.1 along b and 2.1 along c). The plasmon is given for light polarised along b, where the crystal conducts best. That polarisation's ε₁ first rises through zero at 2.87 eV, but with an ε₂ of 9.2 that is too damped to count as a plasmon. The lowest zero that is sharp, or has little loss, is the plasmon at 12.50 eV.", "For light polarised along b, the ε₂ of the transitions between bands is already over 1 at 0.3 eV, the lowest energy that is looked at, so no onset is given. A clear window, in which it stays under 1 just above the plasmon, is looked for only where the plasmon lies under 5 eV.", "At 633 nm, by axis, ε is −8.3 + 14i along a, −0.70 + 13i along b and −7.7 + 16i along c. Depending on the polarisation, it reflects 62% along a, 47% along b and 61% along c, a contrast of 15 points.", "The absorption of a small sphere of it in water has no strong, clear peak between 0.5 and 5 eV, but rises to 89 μm² per μm³ by 5 eV. The sphere's plasmon needs ε₁ near −3.5 and a small ε₂.", "From 5.98 eV to 6.97 eV, ε₁ is negative for one polarisation and positive for another, and that is the widest of several such stretches. But to count as hyperbolic it has to be larger in size than ε₂ in both, and no such range is 0.05 eV wide. Within that stretch it comes nearest at 6.36 eV, where ε is −1.4 + 4.0i along a, 0.99 + 4.0i along b and −1.9 + 4.0i along c."]}, "run_times": {"this_property": ["r²SCAN single point with independent-particle optics (8 atoms, 336 k-points, 75 empty bands): 45 min on 4 vCPUs (AMD EPYC)."]}}